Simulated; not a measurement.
{"formula": "Mg2CdZn2Te5", "space_group": "I-4m2", "property": "point defect", "of": {"defect": "Li on Cd's site"}, "method": {"name": "DD-RSH-CAM supercell at one k-point, with the atoms held where r²SCAN+rVV10 left them after a search in PBEsol, and corrected for its size", "program": "VASP 6.6.1, with our DFT code for the band gap and the permittivities, and pydefect 0.10.1 for the correction", "known_error": "Four deep acceptors' levels were 0.4 to 1.2 eV deeper than measured."}, "notes": ["Charges from +1 to −1 were calculated, in a supercell of 50 atoms whose images lie 9.9 Å apart. There, at one mean-value k-point, away from Γ, VASP relaxed eight defect structures with PBEsol, and then, with r²SCAN+rVV10, the best at each charge that the defect held. A relaxation stops, often at its first step in the second functional, once it is predicted to gain under 4 meV more in the first or 8 meV in the second, and that gain is counted. One that runs out of steps may have up to 50 meV left. The size correction (after Kumagai and Oba) uses a static permittivity of 8.8 to 9.2 by axis.", "VASP then ran DD-RSH-CAM on four of the defect's structures and on the perfect cell, with the atoms held. Those are the states that were stable in r²SCAN or might become so, and the hybrid hasn't tested any other charge. The valence-band top is the perfect cell's highest level, moved by r²SCAN's step from its k-point to the true top, and the gap of 2.9 eV is DD-RSH-CAM's by our DFT code. These values leave out spin–orbit coupling, which narrows the ground state's gap by 0.26 eV. DD-RSH-CAM's share of exact exchange falls from 100% at short range to 16% at long range, which is the inverse of the crystal's electronic permittivity, and is half way between at 0.4 Å.", "This Li has no valence electron left to give once the defect's charge is −1, so at +1 the further holes are on the host's atoms, some of which may have formed a new bond. Only the nearest neighbours are listed, so longer bonds may be left out.", "The remaining notes are on the crystal's structure and ground state.", "The gap in r²SCAN+rVV10 is typically 20 to 30% too narrow, by our tests.", "With spin–orbit coupling a gap in r²SCAN+rVV10 is usually too narrow, so it needn't be nearer the real one than the gap without."], "caution": "Some of these results are doubtful; see the notes after them.", "structure": {"cell": {"a": 4.446, "c": 31.845}, "sites": [["Mg", "4e", 0, 0, 0.1979], ["Cd", "2a", 0, 0, 0], ["Zn", "4e", 0, 0, 0.4005], ["Te", "2c", 0, 0.5, 0.25], ["Te", "4f", 0, 0.5, 0.0538], ["Te", "4f", 0, 0.5, 0.6456]], "relaxed_in": "r²SCAN+rVV10", "starting_structure": "a calculated one, made by putting other elements into a structure from the Materials Project or the Crystallography Open Database and relaxing it with the learned potential PET-OMat"}, "values": {"host_band_gap_eV": 2.88, "stable_charges": [1, -1], "further_charges_may_be_stable": true, "transition_levels": [{"charges": "+1/-1", "above_valence_band_eV": 0.36, "below_conduction_band_eV": 2.52}]}, "ground_state": {"method": "r²SCAN+rVV10", "program": "our DFT code", "energy_above_hull_meV_per_atom": 15, "magnetic_order": "none"}, "notes_on_the_results": {"notes": ["As the Fermi level rises through the gap, the defect's charge goes from +1 to −1. (+1/−1) lies 0.36 eV above the valence-band top and 2.52 eV below the conduction-band bottom. It takes more than one electron at once, but there the charge 0 lies 0.02 eV higher, so near that a negative U isn't shown.", "Counting from the valence-band top, the study from r²SCAN+rVV10's energies, in HSE06's gap of 2.3 eV, has (0/−1) at 0.22 eV. That puts (0/−1) 2.11 eV below HSE06's conduction-band bottom. That study's energy at a charge of 0 isn't plain r²SCAN's, whose self-interaction tends to spread a carrier. The trapped hole's energy is taken from its orbital, as calculated in the same structure without that carrier.", "At a charge of −1, it has 4 Te at 2.71 Å, where Cd had 4 Te at 2.81 Å. At a charge of +1, it has 4 Te at 2.59 to 2.78 Å, where Cd had 4 Te at 2.81 Å, and lies 0.5 Å off the site, and 2 Te atoms have moved 0.8 Å off their sites.", "At a charge of +1, DD-RSH-CAM leaves a force of 0.7 eV/Å, net of any in the perfect cell, on an atom, so that state might gain up to some tenths of an eV by relaxing.", "No starting structure put a second hole into the first one's distortion, so a state with two may lie lower than any here, which would deepen its level or add one."]}, "run_times": {"this_property": ["Our DFT code, r²SCAN DFPT permittivity and Born charges with their ground state (10 atoms, 49 k-points, 200-point k-mesh for the density and further k-points of its own for the field's response): 44 s on 16 vCPUs (AMD EPYC).", "Our DFT code, RPA@r²SCAN dielectric matrix at one q-point with its ground state (10 atoms, 9 k-points, 1,313 empty bands, 150 eV screening cutoff): 87 s on 16 vCPUs (AMD EPYC).", "Our DFT code, DD-RSH-CAM single point (10 atoms, 25 k-points): 49 s on 16 vCPUs (AMD EPYC).", "Our DFT code, DD-RSH-CAM's screened stand-in single point with band energies (10 atoms, 25 k-points, bands at 1 k-point): 50 s on 16 vCPUs (AMD EPYC).", "Our DFT code, r²SCAN single point, 2 runs (10 atoms): 8 s (25 k-points) and 16 s (144 k-points) on 4 vCPUs (AMD EPYC).", "Our DFT code, r²SCAN single point with band energies, 5 runs (10 atoms): from 8 s (25 k-points, bands at 6 k-points) to 22 s (25 k-points, bands at 49 k-points) on 4 vCPUs (AMD EPYC), summing to 61 s.", "Our DFT code, HSE06 single point with band energies (10 atoms, 25 k-points, bands at 1 k-point): 42 s on 16 vCPUs (AMD EPYC).", "Our DFT code, r²SCAN DFPT Γ-point phonons, permittivity and Born charges with their ground state (10 atoms, 49 k-points, 200-point k-mesh for the density and further k-points of its own for the field's response): 72 s on 16 vCPUs (AMD EPYC).", "pydefect, finite-size charge corrections, 15 runs: 2 to 4 s each on 4 vCPUs (AMD EPYC), summing to 36 s.", "Its runs, timed or not, include those on the perfect crystal, and the semilocal search for the defect's structures."]}}